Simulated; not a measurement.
{"formula": "KNiF3", "space_group": "Pm-3m", "property": "lattice thermal conductivity", "of": {"temperature_K": 300}, "method": {"name": "the phonons' Boltzmann equation with three-phonon, four-phonon and isotope scattering but none by spins, and wave-like tunnelling between branches, on forces from r²SCAN+U", "program": "The DFT code, phono3py 4.13 and FourPhonon 1.3, with our own scripts for the force constants", "known_error": "In our test of r²SCAN near 300 K on 44 crystals that are bonded in three dimensions, it lay typically 13% above single crystals' measured values and 50% above polycrystals', and one in ten was off by a factor of 2. None of those was a metal or a magnet, or held hydrogen."}, "notes": ["The conductivity is a mean over directions, for the perfect lattice as it is at 0 K, whether or not that survives to this temperature.", "The force constants were fitted to the forces in 46 randomly displaced supercells, with Born charges found by perturbation theory with PBEsol+U, on the crystal as relaxed in that, with a U of 6.2 eV on Ni.", "The forces are those of the antiferromagnetic state that was calculated, at 0 K. Heat that the spins carry is left out, and so is their scattering of phonons. That scattering would lower the lattice's part, above all where the spins are disordered. In our test at 300 K, MnF₂, MnO and MnTe, and NiO and Fe₂O₃ with a U, came out at 0.7 to 1.4 times their measured conductivities, but Cr₂O₃ at 3.4 times.", "The strongest bonds set the cubic forces' share, which says little of a loosely held atom.", "The carriers' medians are weighted by the heat that each mode carries, and that of the free path needn't be the product of the other two. These medians follow whichever modes still carry the heat, so more scattering can raise them.", "Branches are counted from the lowest at each wavevector.", "The phonons' mesh has 2,197 wavevectors, and a listed mode's share of the heat is that of all its equivalent wavevectors together. The modes nearest Γ also stand for the longer waves that the mesh misses, so their shares, and those of the lowest frequencies, depend on the mesh. The four-phonon rates are sampled at random, so the lifetime and share of a mode that is scattered mostly that way can be far off.", "Tunnelling between branches is in the conductivity, and is left out of the shares of the heat and of the medians.", "The heat capacity and the diffusivity too are the vibrations' alone.", "Wavevectors q are in the reciprocal axes of the conventional cell.", "The remaining notes are on the crystal's structure and ground state.", "In our tests on five chlorides and bromides, the gap in r²SCAN with a U was up to 1.5 eV too narrow. We have tested no fluoride, whose gap may be several eV too narrow.", "r²SCAN+U can choose the wrong magnetic order, or give one to a crystal that really has none."], "caution": "The crystal's structure or ground state is in some doubt; see the notes after the results.", "values": {"conductivity_W_per_m_K": 4.7, "isotopically_pure_conductivity_W_per_m_K": 4.7, "conductivity_in_100_nm_grains_W_per_m_K": 4.0, "frequency_below_which_heat_is_carried_in_100_nm_grains_cm-1": {"50%": 112, "90%": 258}, "percent_of_heat_by_the_lowest_three_branches_in_100_nm_grains": 56, "lattice_thermal_diffusivity_mm2_per_s": 1.6, "isochoric_heat_capacity_MJ_per_m3_K": 2.83, "heat_carriers": {"median_free_path_nm": 6.4, "median_speed_km_per_s": 2.8, "median_lifetime_ps": 2.2, "percent_of_heat_capacity_that_carries_half_the_heat": 3.5}, "frequency_below_which_heat_is_carried_cm-1": {"50%": 101, "90%": 253}, "percent_of_heat_by_frequency_cm-1": {"0 to 50": 18, "50 to 100": 32, "100 to 150": 17, "150 to 200": 13, "200 to 250": 10, "250 to 300": 5, "300 to 350": 2, "over 350": 3}, "percent_of_heat_by_branch": {"1": 20, "2": 18, "3": 23, "4": 2, "5": 5, "6": 6, "7 to 15": 26}, "modes_that_carry_the_most_heat": [{"branch": 3, "at": "q = (1/13, 0, 0)", "equivalent_wavevectors": 6, "frequency_cm-1": 40, "speed_km_per_s": 6.2, "lifetime_ps": 19, "percent_of_heat": 5.4}, {"branch": 3, "at": "q = (1/13, 1/13, 0)", "equivalent_wavevectors": 12, "frequency_cm-1": 53, "speed_km_per_s": 5.8, "lifetime_ps": 9.7, "percent_of_heat": 4.1}, {"branch": 2, "at": "q = (1/13, 1/13, 0)", "equivalent_wavevectors": 12, "frequency_cm-1": 34, "speed_km_per_s": 3.6, "lifetime_ps": 14, "percent_of_heat": 2.4}, {"branch": 3, "at": "q = (1/13, 1/13, 1/13)", "equivalent_wavevectors": 8, "frequency_cm-1": 64, "speed_km_per_s": 5.6, "lifetime_ps": 8.4, "percent_of_heat": 2.0}, {"branch": 3, "at": "q = (2/13, 1/13, 0)", "equivalent_wavevectors": 24, "frequency_cm-1": 84, "speed_km_per_s": 5.3, "lifetime_ps": 3.4, "percent_of_heat": 1.9}, {"branch": 3, "at": "q = (2/13, 1/13, 1/13)", "equivalent_wavevectors": 24, "frequency_cm-1": 90, "speed_km_per_s": 5.2, "lifetime_ps": 3.7, "percent_of_heat": 1.9}, {"branch": 1, "at": "q = (1/13, 1/13, 0)", "equivalent_wavevectors": 12, "frequency_cm-1": 28, "speed_km_per_s": 3.1, "lifetime_ps": 13, "percent_of_heat": 1.6}, {"branch": 2, "at": "q = (2/13, 1/13, 0)", "equivalent_wavevectors": 24, "frequency_cm-1": 50, "speed_km_per_s": 3.5, "lifetime_ps": 6.5, "percent_of_heat": 1.6}], "heat_capacity_weighted_anharmonic_linewidth_percent_of_frequency": 3.4, "that_linewidth_without_four_phonon_scattering_percent": 2.2, "cubic_forces_at_classical_thermal_displacements_percent_of_harmonic": 24, "four_phonon_percent_of_heat_carrying_phonons_scattering": 24, "tunnelling_percent_of_conductivity": 8}, "structure": {"cell": {"a": 4.016}, "sites": [["K", "1a", 0, 0, 0], ["Ni", "1b", 0.5, 0.5, 0.5], ["F", "3c", 0, 0.5, 0.5]], "relaxed_in": "r²SCAN+U (U = 2.4 eV on Ni)", "starting_structure": "a measured one from the Crystallography Open Database"}, "ground_state": {"method": "r²SCAN+U", "program": "dft", "energy_above_hull_meV_per_atom": 0, "magnetic_order": "antiferromagnetic"}, "notes_on_the_results": {"notes": ["The conductivity would be 42% higher without four-phonon scattering, and 1% higher in the relaxation-time approximation.", "Our own correction for the longest sound waves, which phono3py's mesh samples poorly, gives 7% of the conductivity.", "The grains' walls are taken to scatter every phonon. The conductivity in grains includes 0.39 W/(m K) of tunnelling, which was calculated again with the walls' scattering added to the modes' widths.", "Tunnelling isn't calculated again for the mean values without four-phonon scattering and with one isotope of each element, but is held at 0.39 W/(m K).", "By the fitted force constants, the lowest optical mode at Γ is 139 cm⁻¹, with 75% of its kinetic energy on K, 14% on Ni and 11% on F; and the lowest mode of the waves that double the cell, at R, is 78 cm⁻¹, with 100% of its kinetic energy on F. A mode can be low because its atoms are heavy, so these shares needn't show which atom is held most loosely.", "A separate calculation of its harmonic spectrum, by frozen waves, found no imaginary mode at its own wavevectors.", "The remaining notes are on the crystal's structure and ground state.", "Learned potentials relaxed some other structures of this formula and put them higher, and DFT didn't calculate them, so one may still be lower."]}, "run_times": {"this_property": ["Drawing of randomly displaced supercells: 1 s on 4 vCPUs (AMD EPYC).", "r²SCAN+U single point, 44 runs (spin-polarised): from 8 s (30 atoms, 12 k-points) to 21 s (50 atoms, 12 k-points) on 16 vCPUs (AMD EPYC), summing to 10 min.", "r²SCAN+U single point, 6 runs (30 atoms, 9 k-points, spin-polarised): 16 to 19 s each on 4 vCPUs (AMD EPYC), summing to 1.8 min.", "PBEsol+U single point, 2 runs (10 atoms, spin-polarised): 5 s (4×4×4 k-mesh) and 9 s (7×7×7 k-mesh) on 4 vCPUs (AMD EPYC).", "PBEsol+U relaxation (10 atoms, 4×4×4 k-mesh, spin-polarised, 4 steps): 7 s on 4 vCPUs (AMD EPYC).", "PBEsol+U single point with band energies, 2 runs (10 atoms, 7×7×7 k-mesh, spin-polarised): 9 s (bands at 19 k-points) and 12 s (bands at 34 k-points) on 4 vCPUs (AMD EPYC).", "PBEsol+U DFPT permittivity and Born charges with their ground state (10 atoms, 4×4×4 k-mesh, further k-points of its own for the field's response, spin-polarised): 17 s on 4 vCPUs (AMD EPYC).", "phono3py and FourPhonon, phonon Boltzmann transport with three-phonon scattering and randomly sampled four-phonon processes, after a fit of force constants to given forces (5 atoms, 2,197 three-phonon q-points): 76 s on 16 vCPUs (AMD EPYC).", "Together these used 3.2 vCPU-hours."]}}